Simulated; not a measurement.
{"subject": "Diffusion of one W adatom at an A step (with a square microfacet) of Re(0001)", "series": ["Adatoms at an A step (with a square microfacet) of Re(0001), in which the adatom changes", "W adatoms at an A step (with a square microfacet) of metals' close-packed faces, in which the substrate's metal changes"], "substrate": "The cell has Re₁₀₈ and one adatom, in 8.25 × 19.58 Å at 90°, and is 24.9 Å high. It was cut from the hcp crystal (a = 2.752 Å in r²SCAN+rVV10, and r²SCAN+rVV10's c/a of 1.618), with close-packed rows along x, and its lowest 54 atoms are held. The slab is the vicinal (1 0 -1 8) face, whose straight steps have no kinks and lie only four or five rows apart. The clean slab was relaxed in each semilocal method, also from one random shake, which found nothing lower by over 0.02 eV. No other reconstruction was tried, whatever the real face does.", "method": {"r²SCAN+rVV10": "Plane-wave PAW in the DFT code, with a cutoff of 450 eV (the middle of a smooth one), 4 × 2 k-points shifted off Γ, Gaussian smearing of 0.15 eV extrapolated to zero, and a dipole correction. Spin is collinear, with a free moment. Each site and saddle is converged to 0.03 eV/Å on DFT's own forces, and each saddle's DFT curvature along its path is negative or nearly zero, unless a doubt says otherwise. Forces had an SCF tolerance of 1e-6 eV an atom, which is looser than the default. Each energy had the default, and the program's search for lower electronic states.", "PBEsol": "Converged in the same way at its own lattice constant (-0.0%), with a cutoff of 420 eV. Its points began at r²SCAN+rVV10's, and it had no search of its own for other sites or paths.", "RPBE": "Converged in the same way at its own lattice constant (+1.2%), with a cutoff of 420 eV. Its points began at r²SCAN+rVV10's, and it had no search of its own for other sites or paths.", "search": "The learned potential PET-MAD-S v1.6.0, corrected to this case's 41 r²SCAN+rVV10 points, proposed the structures. From 17 unlike places it found 7 sites and traced 4 paths between sites, and 4 exchanges with one surface atom, of which DFT followed the lowest if it came within about 0.6 eV of the hops. Every energy here is DFT's, but which sites a saddle joins, and the stability of each point in other directions, rest on that corrected potential.", "left_out": "The energies have no zero-point or thermal part, and no spin–orbit coupling. The cell is neutral, and the surface has no defects but those named."}, "known_errors": ["Against 5 measured barriers along steps, r²SCAN+rVV10's median error is 35% (0.27 eV), and against 10 measured Ehrlich–Schwoebel barriers it is 0.15 eV (120% of their mean size), with 0.68 eV the worst. PBEsol's are 39% and 136%, and RPBE's 30% and 98%. Always guessing the median measured value would err by 18% and 0.05 eV (44%), so both miss our marks. It was noticed afterwards that one measured descent probably counts from a trap at the step's brink. Counted so, r²SCAN+rVV10's median error falls to 0.10 eV (85%), which still misses. Real steps have kinks, at which descent can be easier. On flat faces, mostly of metals, r²SCAN+rVV10's barriers have a median error of 26% against 87 measurements, which misses our mark of 20%.", "Against 26 measured adsorption energies of metal atoms, nearly all on metals, r²SCAN+rVV10's median error is 26% (0.53 eV; always guessing the measured median gives 15%), and it binds too strongly in 21. That misses our mark of 10%.", "A harder search from other starts, begun on another potential, was made for 7 random cases of this sort (1 slower one had not ended, and may do worse). It changed none of 27 barriers by over 0.03 eV, and 1 more had a value in only one of the searches. Rearranged structures are only met by chance, and it met one over 0.1 eV below the usual search's lowest in none of those cases.", "In 4 random cases at steps, one more layer with a finer k-mesh and more vacuum changed barriers by a mean of 0.02 eV (4% of their mean size) and at most 0.05 eV, and adsorption energies by a mean of 0.01 eV (1% or less of their mean size) and at most 0.01 eV. It changed one case's Ehrlich–Schwoebel barriers by more, from +0.09 to -0.06 eV by a hop, and from -0.07 to -0.16 by exchange. Wider terraces weren't tried. "], "meanings": "An adsorption energy is from the clean slab and the free atom, and is negative where the atom binds. The terrace's hop runs along the step, between the first and second rows behind the edge's own. A barrier for descending counts from the lowest site at the brink, or from the terrace's if the brink has none. An Ehrlich–Schwoebel barrier is the descent's saddle less that of the terrace's hop. In an exchange the adatom takes the place of an atom of the edge, and pushes it out to the step's foot. Exchange on the terrace and along the foot isn't covered, though on some (100) faces it is the terrace's easier move.", "energies_eV": {"barrier for hopping along the step's foot": {"r²SCAN+rVV10": 0.846, "PBEsol": 0.889, "RPBE": 0.841}, "barrier for descending by a hop": {"r²SCAN+rVV10": 1.454, "PBEsol": 1.464, "RPBE": 1.353}, "Ehrlich–Schwoebel barrier, by a hop": {"r²SCAN+rVV10": 1.074, "PBEsol": 1.052}, "barrier for descending by exchange": {"r²SCAN+rVV10": 0.697, "PBEsol": 0.682, "RPBE": 0.758}, "Ehrlich–Schwoebel barrier, by exchange": {"r²SCAN+rVV10": 0.316, "PBEsol": 0.27}, "adsorption energy at the step's foot": {"r²SCAN+rVV10": -7.885, "PBEsol": -8.72, "RPBE": -7.255}}, "agreement_between_methods": ["The barrier for hopping along the step's foot spans 0.048 eV among these 3 methods, or 6% of their mean size.", "The adsorption energy at the step's foot spans 1.465 eV among these 3 methods, or 18% of their mean size.", "Of descent by a hop and descent by exchange, descent by exchange is lower in r²SCAN+rVV10, PBEsol and RPBE.", "They agree on the sign of each energy that more than one of them gives."], "rates_per_second": {"about": "At 25, 100, 250 and 400 °C, for crossing one copy of that saddle from the site that its barrier counts from, by transition-state theory with no tunnelling or recrossing. Every method takes r²SCAN+rVV10's prefactors, which treat the adatom alone, on a held slab, as a quantum harmonic oscillator. The prefactors haven't been checked against measurements, and an error of 0.1 eV in a barrier changes a rate 49-fold at 25 °C and 5.6-fold at 400 °C.", "hopping on the terrace": {"prefactor": "2.6e12, 2.6e12, 2.5e12, 2.5e12 (from vibrations of 2.8, 3.0 and 6.2 THz at the site, and 3.5 and 5.8 THz across the saddle)", "r²SCAN+rVV10": "8.7e3, 4.4e5, 3.8e7, 4.5e8", "PBEsol": "5.0e3, 2.8e5, 2.8e7, 3.5e8", "RPBE": "1.8e4, 7.6e5, 5.7e7, 6.1e8", "fastest_over_slowest": "3.5, 2.7, 2, 1.7"}, "hopping along the step's foot": {"prefactor": "2.9e12, 2.9e12, 2.9e12, 2.9e12 (from vibrations of 3.0, 3.0 and 4.9 THz at the site, and 2.8 and 5.5 THz across the saddle)", "r²SCAN+rVV10": "1.4e-2, 1.1e1, 2.0e4, 1.3e6", "PBEsol": "2.7e-3, 2.8e0, 7.8e3, 6.3e5", "RPBE": "1.7e-2, 1.3e1, 2.3e4, 1.4e6", "fastest_over_slowest": "6.5, 4.4, 2.9, 2.3"}, "descending by a hop": {"prefactor": "3.1e12, 3.1e12, 3.1e12, 3.1e12 (from vibrations of 2.8, 3.1 and 6.0 THz at the site, and 3.4 and 5.2 THz across the saddle)", "r²SCAN+rVV10": "8.3e-13, 7.2e-8, 3.0e-2, 4.0e1", "PBEsol": "5.6e-13, 5.3e-8, 2.4e-2, 3.4e1", "RPBE": "4.2e-11, 1.7e-6, 2.9e-1, 2.3e2", "fastest_over_slowest": "75, 32, 12, 6.8"}, "descending by exchange": {"prefactor": "2.6e12, 2.6e12, 2.5e12, 2.5e12 (assumed to be that for hopping on the terrace, so these rates may be tenfold off or more)", "r²SCAN+rVV10": "4.2e0, 9.8e2, 4.9e5, 1.5e7", "PBEsol": "7.6e0, 1.6e3, 6.8e5, 2.0e7", "RPBE": "3.9e-1, 1.5e2, 1.3e5, 5.4e6", "fastest_over_slowest": "19, 11, 5.4, 3.7"}}, "sites_and_saddles_in_r²SCAN+rVV10": {"terrace site": {"nearest_neighbours_A": "1 Re at 2.42, 2 Re at 2.43", "distance_beyond_the_edge's_row_A": -3.16, "height_over_the_edge's_row_A": 1.95, "most_displaced_atom_of_the_slab": "Re, by 0.12 Å", "adatom's_Bader_charge_e": 0.18, "adatom's_Hirshfeld_moment_muB": 0.0, "change_in_the_work_function_eV": -0.37, "atoms_around_the_adatom_A": "W 0.00 0.00 0.00; Re 0.00 -1.20 -2.10; Re -1.41 1.23 -1.54; Re 1.42 1.23 -1.54; Re -2.74 -1.09 -2.16; Re 2.75 -1.09 -2.16; Re 0.00 3.50 -1.21; Re 0.00 0.89 -3.78"}, "saddle on the terrace": {"nearest_neighbours_A": "1 Re at 2.37, 1 Re at 2.39, 1 Re at 2.62", "distance_beyond_the_edge's_row_A": -3.61, "height_over_the_edge's_row_A": 1.91, "most_displaced_atom_of_the_slab": "Re, by 0.21 Å", "adatom's_Bader_charge_e": 0.13, "adatom's_Hirshfeld_moment_muB": 0.0, "change_in_the_work_function_eV": -0.36, "adatom's_rough_share_of_the_motion_along_the_path": 0.76, "atoms_around_the_adatom_A": "W 0.00 0.00 0.00; Re -0.41 1.83 -1.44; Re 1.08 -0.76 -1.99; Re -1.70 -0.68 -1.87; Re 2.36 1.61 -1.45; Re -3.16 1.62 -1.52; Re -0.38 -3.00 -2.60; Re 1.01 1.33 -3.66"}, "site at the brink": {"energy_over_the_terrace_site_eV": 0.12, "nearest_neighbours_A": "2 Re at 2.41, 1 Re at 2.43", "distance_beyond_the_edge's_row_A": -0.63, "height_over_the_edge's_row_A": 1.83, "most_displaced_atom_of_the_slab": "Re, by 0.18 Å", "adatom's_Bader_charge_e": 0.16, "adatom's_Hirshfeld_moment_muB": 0.0, "change_in_the_work_function_eV": -0.25, "atoms_around_the_adatom_A": "W 0.00 0.00 0.00; Re -1.53 1.03 -1.55; Re 1.53 1.03 -1.55; Re 0.00 -1.34 -2.03; Re 2.73 -1.26 -2.10; Re -2.74 -1.26 -2.10; Re 0.00 0.72 -3.74"}, "saddle of the descent by a hop": {"energy_over_the_terrace_site_eV": 1.574, "nearest_neighbours_A": "2 Re at 2.34", "distance_beyond_the_edge's_row_A": 1.05, "height_over_the_edge's_row_A": 1.51, "most_displaced_atom_of_the_slab": "Re, by 0.13 Å", "adatom's_Bader_charge_e": 0.17, "adatom's_Hirshfeld_moment_muB": 0.91, "cell's_moment_muB": 0.59, "change_in_the_work_function_eV": -0.25, "adatom's_rough_share_of_the_motion_along_the_path": 0.93, "atoms_around_the_adatom_A": "W 0.00 0.00 0.00; Re -1.47 -0.75 -1.66; Re 1.47 -0.75 -1.66; Re 0.00 -3.04 -2.11; Re -1.39 1.40 -3.30; Re 1.39 1.41 -3.30; Re 0.00 -0.98 -3.83"}, "saddle of the descent by exchange": {"energy_over_the_terrace_site_eV": 0.817, "nearest_neighbours_A": "2 Re at 2.43, 1 Re at 2.62, 1 Re at 2.73", "distance_beyond_the_edge's_row_A": -0.63, "height_over_the_edge's_row_A": 1.12, "most_displaced_atom_of_the_slab": "Re, by 1.41 Å, with its neighbours 1 Re at 2.40, 1 W at 2.43, 1 Re at 2.44, 1 Re at 2.66, 1 Re at 2.73 Å", "adatom's_Bader_charge_e": 0.19, "adatom's_Hirshfeld_moment_muB": 0.0, "change_in_the_work_function_eV": -0.1, "adatom's_rough_share_of_the_motion_along_the_path": 0.35, "atoms_around_the_adatom_A": "W 0.00 0.00 0.00; Re -1.10 1.98 -0.87; Re 1.18 -1.58 -1.42; Re -1.65 -1.51 -1.36; Re 2.42 0.88 -0.91; Re 1.08 0.55 -2.99; Re -3.17 0.68 -0.85; Re -1.63 0.57 -3.06; Re -0.28 -1.73 -3.64; Re -0.08 3.08 -2.75"}, "site at the step's foot": {"nearest_neighbours_A": "2 Re at 2.48, 2 Re at 2.54, 1 Re at 2.95", "distance_beyond_the_edge's_row_A": 1.95, "height_over_the_edge's_row_A": 0.0, "most_displaced_atom_of_the_slab": "Re, by 0.20 Å", "adatom's_Bader_charge_e": 0.26, "adatom's_Hirshfeld_moment_muB": 0.0, "change_in_the_work_function_eV": -0.04, "atoms_around_the_adatom_A": "W 0.00 0.00 0.00; Re 1.45 0.15 -2.01; Re -1.45 0.15 -2.01; Re 1.45 -2.06 -0.34; Re -1.45 -2.06 -0.34; Re 0.00 2.50 -1.57; Re 0.00 -2.19 -2.56; Re 2.74 2.47 -1.64; Re -2.74 2.47 -1.64"}, "saddle along the step's foot": {"energy_over_the_terrace_site_eV": -0.359, "nearest_neighbours_A": "1 Re at 2.35, 1 Re at 2.62, 1 Re at 2.63, 1 Re at 2.64", "distance_beyond_the_edge's_row_A": 2.69, "height_over_the_edge's_row_A": -0.22, "most_displaced_atom_of_the_slab": "Re, by 0.31 Å", "adatom's_Bader_charge_e": 0.27, "adatom's_Hirshfeld_moment_muB": 0.0, "change_in_the_work_function_eV": -0.1, "adatom's_rough_share_of_the_motion_along_the_path": 0.87, "atoms_around_the_adatom_A": "W 0.00 0.00 0.00; Re 0.00 -0.69 -2.25; Re -1.39 1.68 -1.46; Re 1.40 1.68 -1.46; Re 0.00 -2.62 -0.34; Re -2.78 -0.60 -1.89; Re 2.79 -0.60 -1.89; Re -2.71 -2.66 -0.38; Re 2.71 -2.66 -0.38; Re 0.00 3.96 -1.05; Re -1.40 -2.97 -2.56; Re 1.40 -2.97 -2.56"}}, "clean_surface": {"work_function_eV": {"r²SCAN+rVV10": 4.76, "PBEsol": 4.76, "RPBE": 4.5}}, "free_atom": {"moment_muB": {"r²SCAN+rVV10": 6.0, "PBEsol": 6.0, "RPBE": 6.0}, "note": "Each is that method's lowest state, while the real atom has 4 unpaired electrons (by ASE's table)."}, "run_times": ["r²SCAN+rVV10 relaxation of a bulk metal in the DFT code (2 atoms): 15 s on 8 vCPUs (AMD EPYC).", "r²SCAN+rVV10 relaxation of a clean slab (108 atoms): 1,430 s on 16 vCPUs (Intel Xeon).", "search for sites and paths on the learned potential PET-MAD-S v1.6.0 (109 atoms): 395 s on 8 vCPUs (Intel Xeon).", "r²SCAN+rVV10 single points that steer the search in the DFT code, 7 runs (109 atoms): 461 to 2,254 s each on 16 vCPUs (AMD EPYC, AMD EPYC 9755, Intel Xeon).", "search for sites and paths on the learned potential PET-MAD-S v1.6.0, corrected to the DFT points so far, 4 runs (109 atoms): 349 to 635 s each on 8 vCPUs (AMD EPYC, Intel Xeon).", "r²SCAN+rVV10 points that settle a minimum, and its search for lower states, in the DFT code, 4 runs (109 atoms): 1,549 to 2,973 s each on 16 vCPUs (AMD EPYC, Intel Xeon).", "convergence of a site or saddle in the DFT code, with no result as it ran out of memory, 3 runs: 1,728 to 3,168 s each on 16 vCPUs (AMD EPYC, Intel Xeon).", "r²SCAN+rVV10 points that settle a saddle, and its search for lower states, in the DFT code, 3 runs (109 atoms): 788 to 1,250 s each on 32 vCPUs (AMD EPYC).", "r²SCAN+rVV10 points that settle a saddle, and its search for lower states, in the DFT code (109 atoms): 2,703 s on 16 vCPUs (AMD EPYC).", "r²SCAN+rVV10 single point of a clean slab, with the search for lower states, in the DFT code (108 atoms): 2,062 s on 16 vCPUs (Intel Xeon).", "r²SCAN+rVV10 states of a free atom in the DFT code (1 atoms): 31 s on 8 vCPUs (AMD EPYC).", "r²SCAN+rVV10 single points for the adatom's vibrations in the DFT code, 6 runs (109 atoms): 795 to 1,678 s each on 16 vCPUs (AMD EPYC, AMD EPYC 9755, Intel Xeon 6975P-C).", "PBEsol relaxation of a bulk metal in the DFT code (2 atoms): 9 s on 8 vCPUs (AMD EPYC).", "PBEsol relaxation of a clean slab, 2 runs (108 atoms): 100 to 880 s each on 16 vCPUs (Intel Xeon 6975P-C).", "PBEsol single point of a clean slab, with the search for lower states, in the DFT code (108 atoms): 758 s on 16 vCPUs (Intel Xeon).", "PBEsol states of a free atom in the DFT code (1 atoms): 13 s on 8 vCPUs (AMD EPYC).", "PBEsol points that settle a minimum, and its search for lower states, in the DFT code, 3 runs (109 atoms): 671 to 1,401 s each on 16 vCPUs (AMD EPYC, Intel Xeon).", "PBEsol points that settle a saddle, and its search for lower states, in the DFT code, 4 runs (109 atoms): 730 to 2,803 s each on 16 vCPUs (AMD EPYC, Intel Xeon).", "RPBE relaxation of a bulk metal in the DFT code (2 atoms): 8 s on 8 vCPUs (AMD EPYC).", "RPBE relaxation of a clean slab, 2 runs (108 atoms): 94 to 1,008 s each on 16 vCPUs (Intel Xeon, Intel Xeon 6975P-C).", "RPBE single point of a clean slab, with the search for lower states, in the DFT code (108 atoms): 627 s on 16 vCPUs (Intel Xeon).", "RPBE states of a free atom in the DFT code (1 atoms): 13 s on 8 vCPUs (AMD EPYC).", "RPBE points that settle a minimum, and its search for lower states, in the DFT code, 3 runs (109 atoms): 1,298 to 1,888 s each on 16 vCPUs (AMD EPYC, Intel Xeon).", "RPBE points that settle a saddle, and its search for lower states, in the DFT code, 4 runs (109 atoms): 1,860 to 3,656 s each on 16 vCPUs (Intel Xeon)."]}